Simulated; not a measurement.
{"formula": "TiRh6Al5", "space_group": "Cmmm", "property": "optical response and colour of a metal", "method": {"name": "r²SCAN", "program": "dft", "known_error": "In our tests on 21 metals, its reflectance near 633 nm missed the measured one by 4 percentage points in the median, but by 19 to 28 in copper, TiN and AuAl₂, and in an earlier test by 38 in VN."}, "notes": ["The spectrum is that of independent particles, without local fields or spin–orbit coupling. The free electrons' damping isn't calculated, but taken as 0.1 eV. The transitions between bands are smeared by 0.1 eV, and their lifetimes, which would smooth peaks and dips, are left out.", "A reflectance is a flat surface's at normal incidence, and the colour is that of its mirror reflection in daylight. They and ε are means over polarisations. The film is free-standing and has that mean ε, and the sunlight is AM1.5G. The sphere is far smaller than the wavelength, and a value for a range is a mean over photon energy. The dip is the lowest clear local minimum from 390 to 750 nm, and its place is only rough.", "The lowest plasmon is taken as the first energy at which ε₁ rises through zero with an ε₂ under 2, or under 5 if that zero is sharp. The strongest peak of energy loss can lie far higher. Over 8 eV ε₁ often grazes zero, so the plasmon can be many eV wide, and another zero could have counted. Its energy hasn't been tested against measurement."], "values": {"unscreened_plasma_energy_of_free_electrons_eV": 3.53, "least_unscreened_plasma_energy_over_polarisations_eV": 3.31, "polarisation_of_plasmon_and_onset": "none, as they are those of the mean ε", "lowest_plasmon_eV": 19.66, "interband_onset_eV": null, "reflectance_percent": {"450 nm": 47, "550 nm": 42, "633 nm": 42, "650 nm": 42}, "permittivity_at_633_nm": {"ε1": 7.0, "ε2": 14}, "dip_in_reflectance": {"wavelength_nm": 600, "reflectance_percent": 41}, "interband_ε2": {"0.5 eV": 39, "0.75 eV": 23, "1 eV": 20, "1.25 eV": 18, "1.5 eV": 16, "2 eV": 13, "3 eV": 17, "5 eV": 8.0}, "colour_CIELAB": {"L*": 71, "a*": 1, "b*": -5, "C*": 5}, "sunlight_absorbed_by_an_opaque_piece_percent": 51, "daylight_through_a_10_nm_film_percent": 30, "width_of_hyperbolic_range_eV": 0.0, "absorption_of_a_small_sphere_in_water_um2_per_um3": {"400 to 700 nm": 11, "700 to 1350 nm": 6.8}, "mean_interband_ε2_from_800_to_2500_nm": 22}, "structure": {"cell": {"a": 4.227, "b": 12.672, "c": 6.041}, "sites": [["Ti", "2a", 0, 0, 0], ["Rh", "4l", 0, 0.5, 0.252], ["Rh", "8n", 0, 0.1671, 0.2521], ["Al", "2d", 0, 0, 0.5], ["Al", "4i", 0, 0.3322, 0], ["Al", "4j", 0, 0.3341, 0.5]], "relaxed_in": "r²SCAN", "starting_structure": "a calculated one from the Alexandria database"}, "ground_state": {"method": "r²SCAN", "program": "dft", "energy_above_hull_meV_per_atom": 10, "magnetic_order": "none"}, "notes_on_the_results": {"notes": ["The free electrons' plasma energy is 3.53 eV (3.7 along a, 3.3 along b and 3.6 along c). The mean ε₁ first rises through zero at 0.97 eV, but with an ε₂ of 21 that is too damped to count as a plasmon. The lowest zero that is sharp, or has little loss, is the plasmon at 19.66 eV.", "Up to 8 eV, the mean ε₂ of the transitions between bands has a local peak of 18 at 2.8 eV. It is already over 1 at 0.3 eV, the lowest energy that is looked at, so no onset is given. A clear window, in which it stays under 1 just above the plasmon, is looked for only where the plasmon lies under 5 eV.", "At 633 nm, depending on the polarisation, it reflects 39% along a, 45% along b and 41% along c, a contrast of 6 points.", "The absorption of a small sphere of it in water has no strong, clear peak between 0.5 and 5 eV, but rises to 55 μm² per μm³ by 5 eV. The sphere's plasmon needs ε₁ near −3.5 and a small ε₂.", "From 0.80 eV to 1.27 eV, ε₁ is negative for one polarisation and positive for another, and that is the widest of several such stretches. But to count as hyperbolic it has to be larger in size than ε₂ in both, and no such range is 0.05 eV wide. Within that stretch it comes nearest at 0.96 eV, where ε is 1.0 + 20i along a, 9.3 + 21i along b and −11 + 24i along c."]}, "run_times": {"this_property": ["r²SCAN single point with independent-particle optics (12 atoms, 420 k-points, 152 bands, k·p interpolation between the k-points): 2.2 min on 4 vCPUs (AMD EPYC)."]}}